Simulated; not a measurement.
{"formula": "BiWO4", "space_group": "Cmcm", "property": "band gap", "method": {"name": "HSE06, without phonons or spin–orbit coupling", "program": "dft", "known_error": "In our tests HSE06 left no gap in two magnets that are measured to have one of about 1 eV or more."}, "notes": ["The calculation keeps the crystal's symmetry, so it could miss a gap that needs orbitals or charges to order, or atoms to pair.", "Spin–orbit coupling, which is left out, can open a gap in a partly filled 4d or 5d shell.", "An atomic sphere holds only a third to three quarters of a 4d or 5d ion's spin.", "The remaining notes are on the crystal's structure and ground state.", "The magnetic orders were compared without spin–orbit coupling, which is strong on W, and can change which is lowest.", "r²SCAN+U can choose the wrong magnetic order, or give one to a crystal that really has none.", "A U can give moments to a compound with one d electron that really has none, as it does the metal SrVO₃, and VO₂, whose ions really pair."], "caution": "Some of these results are doubtful; see the notes after them.", "values": {"band_gap_eV": 0.0, "sizes_of_the_largest_moments_within_atomic_spheres_μB": {"W": 0.12}}, "structure": {"cell": {"a": 3.875, "b": 15.218, "c": 5.591}, "sites": [["Bi", "4c", 0, 0.3079, 0.25], ["W", "4c", 0, 0.0838, 0.25], ["O", "4a", 0, 0, 0], ["O", "4c", 0, 0.5912, 0.25], ["O", "8f", 0, 0.1878, 0.0158]], "relaxed_in": "r²SCAN+U (U = 3 eV on W)", "starting_structure": "a calculated one from the Alexandria database"}, "ground_state": {"method": "r²SCAN+U", "program": "dft", "energy_above_hull_meV_per_atom": 41, "band_gap_eV": 0.0, "band_gap_with_spin_orbit_eV": 0.0, "magnetic_order": "ferromagnetic", "kind_of_order_is_decided_in_this_method": false}, "notes_on_the_results": {"notes": ["Neither spin has a gap at the Fermi level in HSE06.", "HSE06's state is the lower of two that were found with the d or f orbitals filled differently, by 3 meV per atom.", "The moments change markedly in HSE06: one on W is 0.12 μB, against 0.50 μB in r²SCAN+U.", "HSE06's run for the gap ends with other moments than the ground state's: the net moment per formula unit goes from 1.00 to 0.27 μB.", "The remaining notes are on the crystal's structure and ground state.", "The magnetic order is undecided, since the lowest states are too close to rank with confidence.", "The crystal comes out as a metal with its U, which suits insulators: a U favours moments, and an order of charges or orbitals that would open a gap can be missed.", "Spin–orbit coupling takes the ground state's density of states at the Fermi level from 0.08 to 0.10 per eV per atom."]}, "run_times": {"this_property": ["HSE06 single point with band energies, 2 runs (12 atoms, 135 k-points, bands at 9 k-points, spin-polarised): 6.6 to 9.2 min each on 16 vCPUs (AMD EPYC).", "PBEsol+U single point, 4 runs (12 atoms, 36 k-points, spin-polarised): 7 to 8 s each on 4 vCPUs (AMD EPYC), summing to 30 s.", "PBEsol+U search for the lowest filling of the orbitals (12 atoms, 36 k-points, spin-polarised, light settings): 44 s on 4 vCPUs (AMD EPYC).", "Together these used 4.3 vCPU-hours."]}}